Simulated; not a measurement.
{"formula": "Sc8IrAu2", "space_group": "C2/m", "property": "relaxed structure and formation energy", "method": {"name": "r²SCAN", "program": "our DFT code", "known_error": "On alloys and other crystals with few anions or none in our tests, it missed measured formation enthalpies by 0.05 eV per atom and volumes by 1.5% on average. Its competing phases and elements may have used any of our builds. Put on one zero, their energies agreed within 0.13 meV per atom in nine of ten, but about one magnetic run in fifty ended in another state."}, "notes": ["A learned potential took the relaxation's first steps, and DFT finished it. No distortion of lower symmetry was looked for, except any that an order of spins or orbitals brings, so the crystal may be unstable against one.", "The values with spin–orbit coupling rest on a further run, with no atom moved and the spins started along c. All the others leave it out. In our tests on six compounds, our DFT code and VASP differed by 0.01 eV per atom on average in the coupling's effect on the formation energy.", "The hull is built from a list of measured and predicted phases of these elements, in the same method. Most of those were relaxed by a learned potential and then loosely by DFT, which in a few left the potential's cell as it was.", "In our tests the cohesive energies of 22 transition metals missed by 0.4 eV per atom on average, and a compound carries its elements' errors in proportion.", "The states at the Fermi level are averaged over about 0.1 eV.", "A label such as Sc1 counts that element's sites, in the structure's order.", "The formation energy is relative to hcp Sc (ferromagnetic in r²SCAN, unlike the real metal; the moments lower that metal by about 40 meV per Sc atom), fcc Ir and fcc Au.", "Our list of phases has no other structure of this formula, so none was compared.", "r²SCAN can give a metal moments that are too large, or that the real one lacks, and can choose the wrong order."], "caution": "Some of these results are doubtful; see the notes after them.", "values": {"formation_energy_eV_per_atom": -0.634, "energy_above_hull_meV_per_atom": 10, "cohesive_energy_eV_per_atom": 4.83, "band_gap_eV": 0.0, "states_at_fermi_level_per_eV_per_atom": 0.36, "unenhanced_sommerfeld_coefficient_mJ_per_K2_per_mol_of_atoms": 0.84, "density_g_per_cm3": 6.75, "volume_Å3_per_atom": 21.14, "magnetic_order": "ferromagnetic", "kind_of_order_is_decided_in_this_method": false, "net_moment_μB_per_formula_unit": 0.94, "formation_energy_with_spin_orbit_eV_per_atom": -0.656, "band_gap_with_spin_orbit_eV": 0.0, "states_at_fermi_level_with_spin_orbit_per_eV_per_atom": 0.37, "dimensions_of_bonding": 3, "is_polar": false, "nearest_neighbours_Å": {"Sc–Ir": 2.69, "Sc–Au": 2.7}, "neighbours": {"Sc1": "1 Ir at 2.73 Å, 2 Au at 3.00 Å and 10 Sc at 3.11 to 3.67 Å", "Sc2": "1 Ir at 2.69 Å, 3 Au (1 at 2.71 and 2 at 2.99 Å) and 9 Sc (6 at 3.14 to 3.19 and 3 at 3.59 to 3.61 Å)", "Sc3": "3 Au (1 at 2.70 and 2 at 3.07 Å) and 10 Sc at 3.14 to 3.57 Å", "Sc4": "1 Au at 2.75 Å, 2 Ir at 2.85 Å and 10 Sc at 3.10 to 3.67 Å", "Ir": "8 Sc (2 at 2.69, 2 at 2.73 and 4 at 2.85 Å) [cube]", "Au": "9 Sc at 2.70 to 3.07 Å"}, "lowest_mixture_of_other_formulas": [{"formula": "Sc2Au", "space_group": "Pnma", "share_of_atoms": 0.545, "formation_energy_eV_per_atom": -0.715, "structure_is_from": "the Materials Project"}, {"formula": "Sc11Ir4", "space_group": "Fm-3m", "share_of_atoms": 0.341, "formation_energy_eV_per_atom": -0.746, "structure_is_from": "the Materials Project"}, {"formula": "Sc", "share_of_atoms": 0.114}], "energy_above_that_mixture_meV_per_atom": 10}, "structure": {"cell": {"a": 16.013, "b": 4.795, "c": 6.412, "beta": 109.12}, "sites": [["Sc", "4i", 0.0938, 0, 0.4399], ["Sc", "4i", 0.162, 0, 0.9601], ["Sc", "4i", 0.3035, 0, 0.7067], ["Sc", "4i", 0.4744, 0, 0.2131], ["Ir", "2a", 0, 0, 0], ["Au", "4i", 0.3172, 0, 0.2985]], "relaxed_in": "r²SCAN", "before_relaxation": {"source": "a guess, made by putting other elements into a known structure and scaling its cell", "space_group": "C2/m", "cell": {"a": 16.121, "b": 4.814, "c": 6.37, "beta": 108.93}, "sites": [["Sc", "4i", 0.0945, 0, 0.448], ["Sc", "4i", 0.1686, 0, 0.9744], ["Sc", "4i", 0.3049, 0, 0.6915], ["Sc", "4i", 0.47, 0, 0.2118], ["Ir", "2a", 0, 0, 0], ["Au", "4i", 0.3185, 0, 0.293]]}}, "notes_on_the_results": {"notes": ["The magnetic order is undecided, since the lowest states are too close to rank with confidence."]}, "run_times": {"relaxation_and_ground_state": ["The learned potential PET-MAD, first guess at the structure, which DFT may not use (11 atoms): 12 s on 4 vCPUs (AMD EPYC).", "Our DFT code, r²SCAN single point, 2 runs (11 atoms): 20 s (144 k-points, light settings) and 22 s (48 k-points, spin-polarised) on 4 vCPUs (AMD EPYC).", "Our DFT code, r²SCAN single point, 18 runs (spin-polarised): from 12 s (11 atoms, 144 k-points, light settings) to 2.1 min (44 atoms, 48 k-points, light settings) on 16 vCPUs (AMD EPYC), summing to 12 min.", "Our DFT code, r²SCAN relaxation (11 atoms, 200 k-points, spin-polarised, 5 steps): 35 s on 16 vCPUs (AMD EPYC).", "Our DFT code, r²SCAN single point with band energies (11 atoms, 432 k-points, bands at 278 k-points, spin-polarised): 54 s on 16 vCPUs (AMD EPYC).", "Our DFT code, r²SCAN single point with density of states (11 atoms, 100 k-points, 800-point k-mesh for the density of states, spin-polarised): 26 s on 16 vCPUs (AMD EPYC).", "Our DFT code, r²SCAN+SOC single point with density of states (11 atoms, 100 k-points, 800-point k-mesh for the density of states): 97 s on 16 vCPUs (AMD EPYC).", "Together these used 4.3 vCPU-hours."]}}